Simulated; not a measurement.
{"formula": "LiMgPS4", "space_group": "I-4", "property": "electric field gradients and quadrupole couplings", "method": {"name": "r²SCAN", "program": "dft", "known_error": "In our tests on 74 crystals, 83 quadrupole couplings of various elements lay typically 10% from the measured ones, and within 25% four times in five, though small ones can be far off."}, "notes": ["The gradients are for atoms at rest. Vzz is the tensor's principal value of largest size. A coupling is the size of eQVzz/h, for the isotope's tabulated quadrupole moment Q (Stone, IAEA, INDC(NDS)-0833, 2021).", "The remaining notes are on the crystal's structure and ground state.", "The gap in r²SCAN is typically 20 to 30% too narrow, by our tests."], "caution": "The crystal's structure or ground state is in some doubt; see the notes after the results.", "values": {"sites": {"Li": {"Vzz_1e21_V_per_m2": 0.055, "asymmetry": 0.0, "isotope": "7Li", "quadrupole_coupling_size_MHz": 0.053, "highest_NQR_line_MHz": 0.027}, "Mg": {"Vzz_1e21_V_per_m2": 1.04, "asymmetry": 0.0, "Vzz_axis": "along c", "isotope": "25Mg", "quadrupole_coupling_size_MHz": 5.03, "highest_NQR_line_MHz": 1.51}, "P": {"Vzz_1e21_V_per_m2": 0.171, "asymmetry": 0.0}, "S": {"Vzz_1e21_V_per_m2": 19.4, "asymmetry": 0.18, "isotope": "33S", "quadrupole_coupling_size_MHz": 32.5, "highest_NQR_line_MHz": 16.3}}}, "structure": {"cell": {"a": 5.999, "c": 8.88}, "sites": [["Li", "2a", 0, 0, 0], ["Mg", "2b", 0, 0, 0.5], ["P", "2c", 0, 0.5, 0.25], ["S", "8g", 0.2055, 0.2907, 0.1318]], "relaxed_in": "r²SCAN", "starting_structure": "a calculated one, made by putting other elements into a structure from the Materials Project or the Crystallography Open Database and relaxing it with the learned potential PET-OMat"}, "ground_state": {"method": "r²SCAN", "program": "dft", "energy_above_hull_meV_per_atom": 18, "magnetic_order": "none"}, "notes_on_the_results": {"notes": ["The remaining notes are on the crystal's structure and ground state.", "Another structure of this formula, one built by analogy with a form of LiMgPO₄, in space group Pnma, lies 13 meV per atom below the crystal."]}, "run_times": {"this_property": ["r²SCAN single point with electric field gradients (7 atoms, 245 k-points): 6 s on 4 vCPUs (Intel Xeon)."]}}